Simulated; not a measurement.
{"formula": "TmNiGa4", "space_group": "Cmcm", "property": "surface energy and work function", "of": {"face": "(1 1 2)", "termination": "Ga, with Ni at 0.16 Å beneath it as cut"}, "method": {"name": "r²SCAN on a slab", "program": "our DFT code", "known_error": "In our r²SCAN tests, work functions were 0.2 eV too low on average and up to 0.7 (37 faces of 16 crystals), and five elements' mean surface energies within 21% of measurement; compounds' are untested."}, "notes": ["The slab has no spin, so any moment that Ni would take up at the face is left out.", "The surface stress is rough: in our test on one face of a metal, it went from 0.8 to 1.9 N/m with the mesh and the thickness.", "The cut breaks 17.8 Ga–Ga (2.59 to 3.27 Å), 17.8 Tm–Ga (2.97 to 3.36 Å), 7.6 Ni–Ga (2.39 to 2.47 Å) and 2.5 Tm–Ni (3.06 Å) bonds per nm², for the two new faces together.", "The slab is bare and stoichiometric. A learned potential (PET-OMat) chose its cut and starting positions, from which r²SCAN relaxed it. A reconstruction may have been missed, and no other thickness was tried.", "The remaining notes are on the crystal's structure and ground state.", "Tm is calculated as trivalent, with its 4f electrons held in the core, so their moment and levels are left out. Its PAW file is pslibrary's, regenerated with an added f projector that was set by agreement with VASP."], "structure": {"cell": {"a": 4.026, "b": 14.965, "c": 6.541}, "sites": [["Tm", "4c", 0, 0.3788, 0.25], ["Ni", "4c", 0, 0.7248, 0.25], ["Ga", "4a", 0, 0, 0], ["Ga", "4c", 0, 0.5695, 0.25], ["Ga", "8f", 0, 0.1848, 0.0516]], "relaxed_in": "r²SCAN", "starting_structure": "a calculated one from the Materials Project", "slab": {"atoms": 60, "thickness_A": 12.5, "surface_cell": {"a": 7.75, "b": 10.37, "gamma": 101.6}}}, "values": {"surface_energy_J_per_m2": 1.08, "work_function_eV": 4.27, "tensile_surface_stress_averaged_over_directions_N_per_m": 1.6, "outer_atoms_move_out_from_slab_middle_A": {"Ga": -0.08}}, "ground_state": {"method": "r²SCAN", "program": "our DFT code", "energy_above_hull_meV_per_atom": 0, "magnetic_order_without_4f_moments": "none"}, "run_times": {"this_property": ["The learned potential PET-OMat, first guess at the structure, which DFT may not use (12 atoms): 11 s on 4 vCPUs (AMD EPYC).", "The learned potential PET-OMat, screening and relaxations of candidate slabs, 3 runs (at most 112 atoms): from 25 s (1 face) to 6.2 min (14 faces) on 16 vCPUs (AMD EPYC), summing to 7.8 min.", "Our DFT code, r²SCAN relaxation in a fixed cell, 4 runs (cell with vacuum): from 38 s (24 atoms, 54 k-points, 5 steps) to 2.3 min (60 atoms, 20 k-points, 5 steps) on 16 vCPUs (AMD EPYC), summing to 5.1 min.", "Our DFT code, r²SCAN single point, 8 runs: from 32 s (12 atoms, 1,134 k-points) to 4.0 min (12 atoms, 1,188 k-points) on 16 vCPUs, summing to 11 min.", "Together these used 6.4 vCPU-hours.", "These runs were for 4 cuts of its faces together."]}}